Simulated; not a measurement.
{"film": "amorphous GeS₂", "guest": "Zr", "charge": "0", "method": "Plane-wave PAW DFT in our DFT code, at Γ, in fixed periodic cells with one added atom of the guest. Many starts were proposed by a learned potential, and r²SCAN found every structure here, with a cutoff of 330 eV, coarse grids and a held total spin. Energies are single points at those structures, with a free spin and the program's search for lower electronic states, in r²SCAN, r²SCAN+rVV10 and PBEsol at 570 eV, and in HSE06 and DD-PBE0 at 510 eV. (The cutoffs are smooth, and the program's warnings quote their upper ends, 10% higher.) Another method may prefer another site, spin or path than r²SCAN's. DD-PBE0 is PBE0 with 1/ε∞ of exact exchange, here 0.23. A full shell with a wide gap was tested for a magnetic state only in r²SCAN. There is no spin–orbit coupling, and no thermal or zero-point term. A cell's highest filled and lowest empty Kohn–Sham levels are given where they lie at the guest, shifted for its images, which can put them outside the gap.", "cells": "The film is modelled by 6 periodic cells, with no surface, which were chosen from 10 for a low energy and a wide gap. First a learned NEP potential quenched them from the melt at a median rate of about 0.5 K/ps under 0.3 GPa, and the learned PET-MAD-S 1.6 annealed those. r²SCAN, in an earlier build of our DFT code, then aged each by keeping whichever of over 100 local disturbances lowered it, and r²SCAN+rVV10 relaxed it to zero stress. This record uses 2 of them. ", "check_against_measurements": "This film and charge haven't been checked. In the method's main check, which it missed, singly charged ions' barriers in SiO₂ and As₂Se₃ were about a quarter too low. Six looser comparisons were from 56% too low to 31% too high, and four disputed or doubtful measurements were missed by factors of 2 to 9.", "known_errors": "Cells' barriers scatter by a median 21% of their mean. A missed chain leaves a barrier too high, and a missed site too low. Searched twice as hard from another seed, 11 barriers under 2.8 eV moved by a mean of 7% (37% at worst). Higher ones are usually too high: 11 moved by a mean of 12% (39% at worst), mostly downwards. The RPA, at r²SCAN's structures, differed from 113 full shells' barriers by a mean of 4%, and VASP's r²SCAN from 14 barriers by 1%. In cells four times as large, 9 barriers at charge +1 moved by a mean of 1.4%, and 3 other saddles weren't found again. Real films have rarer and deeper traps, and other defects, than a few small cells do.", "film_alone": {"atoms_in_a_cell": {"Ge": 34, "S": 68}, "density_g_per_cm3": 2.77, "r²SCAN_permittivity_at_Γ_as_a_median_of_three_cells": {"static": 6.29, "optical": 4.33}, "flaws_summed_over_these_cells": {"Ge with 2 bonds": 3, "Ge with 3 bonds": 2}}, "definitions": "A cell's barrier is the highest top on the lowest chain of hops found that takes the guest from its lowest site to a site at least 10 Å away, and counts from the lowest site. The search, in r²SCAN, pulled the guest from the low sites in many directions, ran elastic bands between some of them, converged the saddles that mattered, and relaxed to both sides of each. The other methods were run only at the first site and r²SCAN's one or two highest tops, so they can miss their own highest. It's that atom's own barrier, with no field and no other defect. The charge is the whole cell's, and the barrier has no correction for its images. The film's strain energy is that of its atoms as they stand, with the guest taken away, over the untouched film. Its lasting change compares the last site with the first, each emptied and relaxed. Two of the film's atoms count as bonded up to 0.33 Å over their covalent radii's sum, unless both are Si, Ge, B or P and they share two or more N, O or C neighbours. A bond is listed as broken or made only if their distance also changes by over 0.5 Å, and a metal's contacts with metals, Si or Ge aren't listed.", "this_charge's_mean_energy_over_the_stablest_at_mid-gap_eV": {"r²SCAN": 0.0, "HSE06": 0.0}, "mean_barrier_eV": {"r²SCAN": 3.96, "r²SCAN+rVV10": 3.94, "PBEsol": 3.5, "HSE06": 4.23, "DD-PBE0": 4.24}, "methods_spread_percent_of_r²SCAN's": 19, "methods_agree_on_the_cells'_order": true, "rates": {"about": "log₁₀ of the rate a second of such a move, from each method's mean barrier, with an assumed prefactor of 10¹³ a second, no field, and the film and the charge unchanged. An error of 0.2 eV is 1.5 powers of ten at 400 °C.", "100 °C": {"r²SCAN": -40.5, "r²SCAN+rVV10": -40.2, "PBEsol": -34.3, "HSE06": -44.1, "DD-PBE0": -44.3, "r²SCAN's_slowest_and_fastest_cells": [-46.9, -34.2]}, "400 °C": {"r²SCAN": -16.6, "r²SCAN+rVV10": -16.5, "PBEsol": -13.2, "HSE06": -18.7, "DD-PBE0": -18.7, "r²SCAN's_slowest_and_fastest_cells": [-20.2, -13.2]}}, "by_cell": {"cell 1": {"search": "362 pulls (97 of them drawing together atoms of the film that had lost a bond) and 6 bands met 277 sites and 8 converged saddles, in 20,480 force calls, of which the last 7,690 gained little or nothing.", "barrier_eV": {"r²SCAN": 4.43, "r²SCAN+rVV10": 4.42, "PBEsol": 3.95, "HSE06": 4.62, "DD-PBE0": 4.62}, "r²SCAN": {"lowest_site": {"film's_bonds_changed": {"broken": {"Ge–S": 7, "S–S": 2}, "made": {"Ge–S": 8}}, "neighbours_Å": "S 2.35, S 2.49, S 2.60, S 2.61, S 2.64, S 3.03", "guest's_Bader_charge_e": 2.12, "cell's_moment_μB": 0, "lowest_empty_level": {"share_on_the_guest": 0.3}, "film's_strain_energy_eV": 3.99, "atoms_within_3.6_Å_of_the_guest_xyz": "S 2.34 0.17 -0.06; S -0.60 0.56 2.35; S -0.24 2.54 -0.51; S -0.26 -2.59 0.11; S 0.07 -0.40 -2.61; S -3.01 -0.37 0.11; Ge -0.18 2.62 1.79; Ge 2.06 2.05 -1.52; Ge -2.32 -2.38 0.92"}, "highest_top": {"distance_from_the_lowest_site_Å": 10.1, "film's_bonds_changed_since_then": {"broken": {"Ge–S": 7}, "made": {"Ge–S": 7}}, "neighbours_Å": "S 2.29, S 2.61, S 2.67, S 2.69, S 2.77, S 2.88", "guest's_Bader_charge_e": 2.05, "cell's_moment_μB": 0, "lowest_empty_level": {"share_on_the_guest": 0.35}, "film's_strain_energy_eV": 6.6, "atoms_within_3.6_Å_of_the_guest_xyz": "S 0.75 -1.68 1.37; S 1.43 0.96 1.97; S 2.32 -0.24 -1.30; S -2.59 -0.31 0.65; S -0.01 2.76 -0.19; S -0.94 0.62 -2.65; Ge 3.23 0.40 0.65; S -1.42 -2.91 -1.07"}, "hops": [{"top_eV": 2.69, "neighbours_at_the_top_Å": "S 2.36, S 2.47, S 2.52, S 2.70, S 2.75, Ge 2.93", "next_site_eV": 0.53, "neighbours_there_Å": "S 2.39, S 2.53, S 2.55, S 2.57, S 2.73, S 2.87", "guest_moves_Å": 3.2, "film's_largest_move_Å": 3.3, "lesser_sites_passed": 10}, {"top_eV": 3.64, "top_is": "the highest point of a pull or a band, as no saddle converged", "neighbours_at_the_top_Å": "S 2.46, S 2.46, S 2.51, S 2.60, S 2.72", "next_site_eV": 0.83, "neighbours_there_Å": "S 2.46, S 2.51, S 2.51, S 2.70, S 2.76, S 2.78", "guest_moves_Å": 1.4, "film's_largest_move_Å": 2.8, "lesser_sites_passed": 4}, {"top_eV": 2.54, "neighbours_at_the_top_Å": "S 2.42, S 2.46, S 2.48, S 2.50, Ge 2.81, S 2.88", "next_site_eV": 1.23, "neighbours_there_Å": "S 2.41, S 2.45, S 2.48, S 2.52, S 2.89, Ge 2.98", "guest_moves_Å": 2.2, "film's_largest_move_Å": 2.5}, {"top_eV": 4.19, "top_is": "the highest point of a pull or a band, as no saddle converged", "neighbours_at_the_top_Å": "S 2.45, S 2.46, Ge 2.56, S 2.66, S 2.73, S 2.79, S 3.31", "next_site_eV": 1.83, "neighbours_there_Å": "S 2.22, S 2.53, S 2.65, S 2.74, S 2.91, S 3.04", "guest_moves_Å": 0.9, "film's_largest_move_Å": 2.9}, {"top_eV": 3.78, "top_is": "the highest point of a pull or a band, as no saddle converged", "neighbours_at_the_top_Å": "S 2.23, S 2.43, S 2.46, S 3.00, S 3.33, S 3.37", "next_site_eV": 2.67, "neighbours_there_Å": "S 2.22, S 2.45, S 2.63, S 2.67, S 2.81", "guest_moves_Å": 1.8, "film's_largest_move_Å": 1.2}, {"top_eV": 4.43, "top_is": "the highest point of a pull or a band, as no saddle converged", "neighbours_at_the_top_Å": "S 2.29, S 2.61, S 2.67, S 2.69, S 2.77, S 2.88", "next_site_eV": 3.5, "neighbours_there_Å": "S 2.21, S 2.51, S 2.64, S 2.69, S 3.21, S 3.23", "guest_moves_Å": 3.1, "film's_largest_move_Å": 2.3, "lesser_sites_passed": 1}], "film's_bonds_changed_at_the_end": {"broken": {"Ge–S": 9}, "made": {"Ge–Ge": 1, "Ge–S": 7}}, "lasting_change_in_the_film_eV": 1.26}}, "cell 2": {"search": "10 paths that a learned potential proposed, 472 pulls (198 of them drawing together atoms of the film that had lost a bond) and 16 bands met 408 sites and 45 converged saddles, in 31,698 force calls, of which the last 3,576 gained little or nothing.", "barrier_eV": {"r²SCAN": 3.49, "r²SCAN+rVV10": 3.46, "PBEsol": 3.05, "HSE06": 3.85, "DD-PBE0": 3.87}, "r²SCAN": {"lowest_site": {"film's_bonds_changed": {"broken": {"Ge–S": 3, "S–S": 1}, "made": {"Ge–S": 2}}, "neighbours_Å": "S 2.38, S 2.41, S 2.48, S 2.59, S 2.84", "guest's_Bader_charge_e": 2.1, "cell's_moment_μB": 0, "lowest_empty_level": {"share_on_the_guest": 0.37}, "film's_strain_energy_eV": 4.64, "atoms_within_3.6_Å_of_the_guest_xyz": "S 0.69 2.15 0.74; S 1.42 -0.27 -1.93; S -2.00 0.30 -1.44; S 1.89 -1.08 1.40; S -1.37 -2.46 0.36; Ge -0.54 -0.40 -2.95; Ge 2.23 1.21 2.14"}, "highest_top": {"distance_from_the_lowest_site_Å": 3.8, "film's_bonds_changed_since_then": {"broken": {"Ge–S": 3}, "made": {"Ge–S": 2}}, "neighbours_Å": "S 2.33, S 2.49, S 2.50, S 2.68, S 2.81, Ge 2.99, Ge 3.08", "guest's_Bader_charge_e": 2.0, "cell's_moment_μB": 0, "lowest_empty_level": {"share_on_the_guest": 0.04}, "film's_strain_energy_eV": 6.41, "atoms_within_3.6_Å_of_the_guest_xyz": "S -0.11 -2.19 -0.78; S 1.68 1.34 1.26; S -2.15 1.06 -0.71; S 1.01 1.27 -2.13; S -0.29 -1.23 2.50; Ge -1.99 -1.95 1.09; Ge 2.49 -1.62 -0.82; Ge 1.68 2.72 -0.43; Ge -1.22 1.46 -2.62"}, "hops": [{"top_eV": 1.39, "top_is": "the highest point of a pull or a band, as no saddle converged", "neighbours_at_the_top_Å": "S 2.34, S 2.47, S 2.63, S 2.84, S 2.86, S 2.92", "next_site_eV": 0.17, "neighbours_there_Å": "S 2.41, S 2.51, S 2.56, S 2.64, S 2.79, S 2.81", "guest_moves_Å": 0.8, "film's_largest_move_Å": 3.0, "lesser_sites_passed": 1}, {"top_eV": 2.76, "neighbours_at_the_top_Å": "S 2.43, S 2.54, S 2.55, S 2.61, S 2.69, S 2.88, Ge 3.08, Ge 3.31", "next_site_eV": 1.31, "neighbours_there_Å": "S 2.44, S 2.53, S 2.59, S 2.64, S 2.73, S 2.76, Ge 2.87", "guest_moves_Å": 2.9, "film's_largest_move_Å": 2.2}, {"top_eV": 3.49, "neighbours_at_the_top_Å": "S 2.33, S 2.49, S 2.50, S 2.68, S 2.81, Ge 2.99, Ge 3.08", "next_site_eV": 0.69, "neighbours_there_Å": "S 2.41, S 2.44, S 2.45, S 2.47, S 2.85", "guest_moves_Å": 1.5, "film's_largest_move_Å": 3.3, "lesser_sites_passed": 1}, {"top_eV": 3.13, "top_is": "the highest point of a pull or a band, as no saddle converged", "neighbours_at_the_top_Å": "S 2.31, S 2.55, S 2.66, S 2.71, S 2.73, S 2.83", "next_site_eV": 0.92, "neighbours_there_Å": "S 2.41, S 2.44, S 2.45, S 2.76, S 2.77", "guest_moves_Å": 3.0, "film's_largest_move_Å": 3.6, "lesser_sites_passed": 9}, {"top_eV": 2.9, "top_is": "the highest point of a pull or a band, as no saddle converged", "neighbours_at_the_top_Å": "S 2.39, S 2.43, S 2.62, S 2.75, S 2.91", "next_site_eV": 0.81, "neighbours_there_Å": "S 2.40, S 2.48, S 2.50, S 2.82, S 2.83, S 2.99", "guest_moves_Å": 0.5, "film's_largest_move_Å": 1.4}, {"top_eV": 3.33, "neighbours_at_the_top_Å": "S 2.48, S 2.56, S 2.69, S 2.76, S 2.83, S 3.02, S 3.21", "next_site_eV": 1.88, "neighbours_there_Å": "S 2.40, S 2.47, S 2.70, S 2.74, S 2.77, S 2.86", "guest_moves_Å": 5.9, "film's_largest_move_Å": 3.1, "lesser_sites_passed": 3}], "film's_bonds_changed_at_the_end": {"broken": {"Ge–S": 4}, "made": {"Ge–S": 5}}, "lasting_change_in_the_film_eV": -1.37}}}, "doubts": ["Some of these results are doubtful; see the notes after them."], "notes_on_the_results": {"doubts": ["The highest top in cell 1 is the highest point of a pull or a band, as no saddle converged, so it's rough.", "At the lowest site in cell 1, the guest binds to or undoes a flaw of the cell's own (Ge with 2 bonds), which may hold some of the charge, and may be rarer in a real film.", "In cell 1 the guest leaves the film damaged, so a lower way probably exists, which may be a collective one.", "At the lowest site in cell 2, the guest binds to or undoes a flaw of the cell's own (Ge with 3 bonds), which may hold some of the charge, and may be rarer in a real film.", "In the single step over the highest top in cell 2, one of the film's atoms moves 2.7 Å, and the guest only 0.3 Å. That may be what frees the guest, or a lower chain may avoid it."]}, "run_times": ["further relaxations at one charge, in r²SCAN at the searches' cutoff, in our DFT code, 2 runs (103 atoms): 121 to 125 s each on one H100.", "a stretch of the search for hops, in r²SCAN at the searches' cutoff, in our DFT code, 4 runs (103 atoms): 406 to 3,465 s each on one H100.", "searches for saddles and their ends with a learned potential, and not DFT, 4 runs (103 atoms): 641 to 961 s each on one shared H100.", "single points in r²SCAN, with the search for lower states, in our DFT code, 8 runs (102 to 103 atoms): 350 to 2,779 s each on 8 vCPUs (AMD EPYC 9755).", "single points in r²SCAN, then r²SCAN+rVV10, then PBEsol, with the search for lower states, in our DFT code, 5 runs (103 atoms): 393 to 538 s each on 8 vCPUs (AMD EPYC 9755).", "single points in HSE06, then DD-PBE0, with the search for lower states, in our DFT code, 5 runs (103 atoms): 36 to 48 s each on one H100.", "relaxations of the film with the guest taken out, in r²SCAN at the searches' cutoff, in our DFT code, 2 runs (102 atoms): 689 to 896 s each on 4 vCPUs (AMD EPYC 9755).", "saddles from proposed paths, in r²SCAN at the searches' cutoff, in our DFT code (103 atoms): 352 s on one H100."]}